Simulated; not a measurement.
{"formula": "Sc8Ru2Sn", "space_group": "Imm2", "property": "orbital make-up of the electronic states", "method": {"name": "r²SCAN, with Löwdin's projections of the states", "program": "our DFT code", "known_error": "In our tests on 61 crystals, our DFT code and VASP agreed within 0.05 eV on a centre and 1 point on a share nine times in ten, but another choice of orbitals often changes a share by 10 to 60% of itself, and typically moves a centre by 0.1 eV, or by 0.3 for an early metal's d and 0.7 for a metal's p."}, "notes": ["Our DFT code projects the states on free atoms' orbitals, made orthogonal by Löwdin's method, and our own script averages over energy, so counts and shares are approximate.", "A shell's centre is the mean energy of the middle 80% of its filled states, over all its element's atoms, and its marks are the means around their 10% and 90% points. Its count includes its share of the bonds, so a formally empty shell has one too.", "Energies are from the Fermi level, and states are counted down to −12 eV, or −17 for Sc 3d, Sn 5s and Sn 5p. A shell may have gaps between its marks, so its centre is a mean and needn't be a level. Weight in a distant band can pull a mark far out, and the centre too.", "Densities of states are of both spins, and are converged to about 5%, except beside narrow peaks and in dips. Those at the Fermi level are averaged over about 0.1 eV, so beside a steep edge they take in its tail.", "The rest of the states lies in shells that aren't named, such as most elements' outer s, or in no orbital, as between the atoms. Most metals' empty p shells aren't projected on, so their neighbours' counts and shares take in part of that weight.", "The d shell of Sc is wide enough to take in part of the neighbours' states, so its weight in the filled states and at the Fermi level can be too high.", "These states are calculated without spin–orbit coupling, which would split Sn 5p."], "structure": {"cell": {"a": 4.899, "b": 14.77, "c": 6.496}, "sites": [["Sc", "2a", 0, 0, 0], ["Sc", "2b", 0, 0.5, 0.2385], ["Sc", "4d", 0, 0.1736, 0.6549], ["Sc", "4d", 0, 0.2102, 0.114], ["Sc", "4d", 0, 0.3864, 0.7922], ["Ru", "4d", 0, 0.3302, 0.4165], ["Sn", "2a", 0, 0, 0.4427]], "relaxed_in": "r²SCAN", "starting_structure": "a calculated one from the Alexandria database"}, "values": {"filled_shells": {"Sc 3d": {"electrons_per_atom": 1.8, "centre_eV": -1.54, "lower_mark_eV": -3.0, "upper_mark_eV": -0.3}, "Ru 4d": {"electrons_per_atom": 7.5, "centre_eV": -2.17, "lower_mark_eV": -2.8, "upper_mark_eV": -1.5}, "Sn 5s": {"electrons_per_atom": 1.4, "centre_eV": -8.25, "lower_mark_eV": -8.5, "upper_mark_eV": -5.7}, "Sn 5p": {"electrons_per_atom": 3.5, "centre_eV": -2.86, "lower_mark_eV": -4.2, "upper_mark_eV": -1.4}}, "states_at_the_fermi_level_per_eV_per_atom": 0.53, "mean_states_per_eV_per_atom_in_ranges_from_the_fermi_level": {"−1.5 to 0 eV": 0.7, "−0.3 to 0 eV": 0.79, "0 to 0.3 eV": 0.7, "0 to 1.5 eV": 1.22}, "shares_at_the_fermi_level_percent": {"Sc 3d": 75, "Ru 4d": 6, "Sn 5p": 2, "the rest": 17}, "states_at_the_fermi_level_per_eV_per_atom_of_its_element": {"Sc 3d": 0.55, "Ru 4d": 0.16, "Sn 5s": 0.015, "Sn 5p": 0.11}}, "ground_state": {"method": "r²SCAN", "program": "our DFT code", "energy_above_hull_meV_per_atom": 64, "magnetic_order": "none"}, "notes_on_the_results": {"notes": ["Within 1.5 eV of the Fermi level the density of states, per eV and atom and averaged over about 0.1 eV, is highest (1.82) at +1.15 eV. Within 1.5 eV of the Fermi level it is lowest (0.37) at the lower end of that range."]}, "run_times": {"this_property": ["Our DFT code, r²SCAN single point with density of states (11 atoms, 8×8×8 k-mesh, 14×14×14 k-mesh for the density of states): 1.7 min on 16 vCPUs (AMD EPYC)."]}}